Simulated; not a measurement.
{"formula": "MgIrIn4", "space_group": "Pmma", "property": "optical response and colour of a metal", "method": {"name": "r²SCAN", "program": "dft", "known_error": "In our tests on 21 metals, its reflectance near 633 nm missed the measured one by 4 percentage points in the median, but by 19 to 28 in copper, TiN and AuAl₂, and in an earlier test by 38 in VN."}, "notes": ["The spectrum is that of independent particles, without local fields or spin–orbit coupling. The free electrons' damping isn't calculated, but taken as 0.1 eV. The transitions between bands are smeared by 0.1 eV, and their lifetimes, which would smooth peaks and dips, are left out.", "A reflectance is a flat surface's at normal incidence, and the colour is that of its mirror reflection in daylight. They and ε are means over polarisations. The film is free-standing and has that mean ε, and the sunlight is AM1.5G. The sphere is far smaller than the wavelength, and a value for a range is a mean over photon energy.", "The lowest plasmon is taken as the first energy at which ε₁ rises through zero with an ε₂ under 2, or under 5 if that zero is sharp. The strongest peak of energy loss can lie far higher. Over 8 eV ε₁ often grazes zero, so the plasmon can be many eV wide, and another zero could have counted. Its energy hasn't been tested against measurement."], "structure": {"cell": {"a": 8.92, "b": 4.164, "c": 7.2}, "sites": [["Mg", "2e", 0.25, 0, 0.4318], ["Ir", "2e", 0.25, 0, 0.8025], ["In", "2a", 0, 0, 0], ["In", "2f", 0.25, 0.5, 0.0898], ["In", "4j", 0.0657, 0.5, 0.6826]], "relaxed_in": "r²SCAN", "starting_structure": "a guess, made by putting other elements into another crystal's structure, and relaxing or resizing it with learned potentials"}, "values": {"unscreened_plasma_energy_of_free_electrons_eV": 4.09, "least_unscreened_plasma_energy_over_polarisations_eV": 3.67, "polarisation_of_plasmon_and_onset": "along b", "lowest_plasmon_eV": 12.69, "interband_onset_eV": null, "reflectance_percent": {"450 nm": 63, "550 nm": 62, "633 nm": 61, "650 nm": 61}, "permittivity_at_633_nm": {"ε1": -0.8, "ε2": 32}, "interband_ε2": {"0.5 eV": 43, "0.75 eV": 21, "1 eV": 31, "1.25 eV": 35, "1.5 eV": 38, "2 eV": 32, "3 eV": 18, "5 eV": 5.9}, "plasmonic_quality_−ε1/ε2_at_633_nm": 0.02, "colour_CIELAB": {"L*": 83, "a*": 0, "b*": 0, "C*": 1}, "sunlight_absorbed_by_an_opaque_piece_percent": 39, "daylight_through_a_10_nm_film_percent": 14, "width_of_hyperbolic_range_eV": 0.0, "absorption_of_a_small_sphere_in_water_um2_per_um3": {"400 to 700 nm": 11, "700 to 1350 nm": 3.5}, "mean_interband_ε2_from_800_to_2500_nm": 32}, "ground_state": {"method": "r²SCAN", "program": "dft", "energy_above_hull_meV_per_atom": 28, "magnetic_order": "none"}, "notes_on_the_results": {"notes": ["The free electrons' plasma energy is 4.09 eV (3.7 along a, 4.8 along b and 3.7 along c). The plasmon is given for light polarised along b, where the crystal conducts best. That polarisation's ε₁ first rises through zero at 0.94 eV, but with an ε₂ of 22 that is too damped to count as a plasmon. The lowest zero that is sharp, or has little loss, is the plasmon at 12.69 eV.", "Up to 8 eV, the mean ε₂ of the transitions between bands has a local peak of 39 at 1.6 eV. For light polarised along b, the ε₂ of the transitions between bands is already over 1 at 0.3 eV, the lowest energy that is looked at, so no onset is given. A clear window, in which it stays under 1 just above the plasmon, is looked for only where the plasmon lies under 5 eV.", "At 633 nm, by axis, ε is −4.8 + 38i along a, 3.6 + 28i along b and −1.1 + 30i along c. Depending on the polarisation, it reflects 65% along a, 57% along b and 61% along c, a contrast of 8 points.", "The absorption of a small sphere of it in water has no strong, clear peak between 0.5 and 5 eV, but rises to 84 μm² per μm³ by 5 eV. The sphere's plasmon needs ε₁ near −3.5 and a small ε₂.", "From 1.64 eV to 2.29 eV, ε₁ is negative for one polarisation and positive for another, and that is the widest of several such stretches. But to count as hyperbolic it has to be larger in size than ε₂ in both, and no such range is 0.05 eV wide. Within that stretch it comes nearest at 1.95 eV, where ε is −4.8 + 38i along a, 3.6 + 28i along b and −1.2 + 30i along c.", "The remaining notes are on the crystal's structure and ground state.", "The crystal lies 28 meV per atom above another structure of this formula, one from OQMD in space group I4/mcm."]}, "run_times": {"this_property": ["r²SCAN single point with independent-particle optics (12 atoms, 240 k-points, 120-point k-mesh for the optics, 168 bands, k·p interpolation between the k-points): 3.3 min on 4 vCPUs (Intel Xeon)."]}}